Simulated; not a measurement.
{"formula": "Na4PuMo4O16", "space_group": "I4_1/a", "property": "magnetic ground state among collinear orders", "method": {"name": "r²SCAN", "program": "dft", "known_error": "On compounds of Ce, Yb and the actinides in our tests, it told rightly whether a magnet has a net moment or is an antiferromagnet in 29 of 41, and gave moments to 30 of 43 that have no magnetic order."}, "notes": ["The moments are spins alone, and a site's is that within a sphere whose radius is about 0.4 of its atom's shortest bond.", "The values with spin–orbit coupling rest on a further run, with no atom moved and the spins started along c. All the others leave it out. A small change in an actinide's spin doesn't show that the coupling matters little.", "A partly filled 5f shell has several states in r²SCAN, and a calculation can end in one that is up to 0.1 eV per atom above the lowest, with another gap and another ranking of the magnetic orders.", "The moments on plutonium are the spins alone, without the orbital moment, which opposes the spin and is usually as large or larger. The real moments on plutonium, and their order, may be quite different, or they may vanish.", "r²SCAN puts the filled 5f levels of plutonium too high and the empty ones too low, so the real gap may be much wider than r²SCAN's, as it was by 1.5 to 2 eV in our tests of three dioxides.", "With spin–orbit coupling a gap in r²SCAN is usually too narrow, so it needn't be nearer the real one than the gap without."], "caution": "Some of these results are doubtful; see the notes after them.", "structure": {"origin_choice": 2, "cell": {"a": 11.323, "c": 11.664}, "sites": [["Na", "16f", 0.1167, 0.0298, 0.346], ["Pu", "4a", 0, 0.25, 0.125], ["Mo", "16f", 0.0896, 0.0679, 0.8719], ["O", "16f", 0.0406, 0.4059, 0.7982], ["O", "16f", 0.0603, 0.364, 0.2812], ["O", "16f", 0.0844, 0.4251, 0.0558], ["O", "16f", 0.1789, 0.4569, 0.4748]], "relaxed_in": "r²SCAN", "starting_structure": "a calculated one from the Materials Project"}, "values": {"magnetic_order": "antiferromagnetic", "kind_of_order_is_decided_in_this_method": false, "net_moment_μB_per_formula_unit": 0.0, "site_moments_μB": {"Pu": [3.59, -3.59]}, "with_spin_orbit": {"sizes_of_spin_moments_μB": {"Pu": 3.43}}, "without_it_on_the_same_k_points": {"sizes_of_spin_moments_μB": {"Pu": 3.59}}, "list_of_orders_from_another_structure_or_filling": [{"order": "spins opposed in 3/4 of the Pu–Pu pairs at 6.37 Å", "energy_meV_per_magnetic_atom": -110}, {"order": "spins opposed in half of the Pu–Pu pairs at 6.37 Å", "energy_meV_per_magnetic_atom": -110}, {"order": "spins opposed in 1/4 of the Pu–Pu pairs at 6.37 Å", "energy_meV_per_magnetic_atom": -110}, {"order": "the ground state's order (spins opposed in all of the Pu–Pu pairs at 6.37 Å)", "energy_meV_per_magnetic_atom": -0.1}, {"order": "parallel spins", "energy_meV_per_magnetic_atom": 0}]}, "ground_state": {"method": "r²SCAN", "program": "dft", "energy_above_hull_meV_per_atom": 0}, "notes_on_the_results": {"notes": ["By their coarse meshes of k-points, the list's energies can be several meV off.", "The magnetic order is undecided, since the lowest states are too close to rank with confidence. One of them has a net moment of 4.0 μB per formula unit, and the values are for another. Spins are opposed in all of the Pu–Pu pairs at 6.37 Å. The spins form alternating (110) layers, 4.0 Å apart. With its spins parallel, the net moment is 4.00 μB per formula unit, which counts the spin outside the spheres too.", "This is the lowest state found from five collinear starts. The list's distances and energies, per Pu, are from rougher runs with fewer k-points, on the structure to which parallel spins first relaxed. With the two compared states relaxed and with the full k-points, this state lies 0.3 meV per Pu below parallel spins. The order that is lowest in the list has no final run to set against this one, so the pattern of the opposed spins is in doubt. The gap depends on the order: in r²SCAN and on the same k-points, another state, with a net moment of 4.0 μB per formula unit, has a gap that is 0.12 eV narrower.", "Parallel spins gain 127 meV per Pu by a distortion that changes the crystal's symmetry, to which an opposed order led, and the comparison allows for that. Much of that gain may come from another filling of the f orbitals, and not from the atoms' moves.", "A distortion to a lower symmetry strains the crystal by up to 0.8% and shifts atoms by up to 0.04 Å, which is averaged out in the structure that is given. Before that averaging, Pu has 8 O at 2.31 to 2.36 Å.", "The list is from before parallel spins gained 127 meV per Pu, so its differences hold much of that gain, and aren't couplings of the spins.", "The ground state's band edges weren't searched for again with spin–orbit coupling, so its gap with that may be too wide.", "A run with spin–orbit coupling can settle in several states, so it was started both afresh and from the saved density of a run without the coupling. The start from the density gives the values with the coupling, since it ended 45 meV per Pu atom below the fresh start, which had a gap of 1.64 eV. These starts can't rule out a still lower state. Each run that read the density was on the DFT code, and its time includes a repeat of the run that saved it."]}}